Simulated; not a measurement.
{"formula": "SrRhSn", "space_group": "C2/m", "property": "Bader charges", "method": {"name": "r²SCAN, with Bader's analysis of the density", "program": "our DFT code", "known_error": "In our tests on over 100 crystals, our DFT code's and VASP's mean charges of an element differed by 0.01 e in the median, and by about 0.3 e at most, in perchlorates, where our DFT code's match a calculation with all the electrons."}, "notes": ["A Bader charge is not an oxidation state: in a salt it's usually smaller, and in an alloy it also counts how the atoms share the space.", "Our own script averages the atoms' charges, and gives any maximum of the density on a bond between two like atoms of a non-metal or metalloid to those atoms.", "Electrons between the atoms, as in an electride, count as an atom's unless the density has a maximum there.", "The values leave out spin–orbit coupling."], "caution": "The crystal's structure or ground state is in some doubt; see the notes after the results.", "values": {"mean_charges_e": {"Sr": 1.37, "Rh": -1.04, "Sn": -0.33}, "mean_basin_volumes_Å3": {"Sr": 20.4, "Rh": 26.0, "Sn": 32.1}}, "structure": {"cell": {"a": 12.127, "b": 4.61, "c": 5.71, "beta": 100.04}, "sites": [["Sr", "4i", 0.1214, 0, 0.3252], ["Rh", "4i", 0.202, 0, 0.8738], ["Sn", "4i", 0.3997, 0, 0.1663]], "relaxed_in": "r²SCAN", "starting_structure": "a calculated one from the Alexandria database"}, "ground_state": {"method": "r²SCAN", "program": "our DFT code", "energy_above_hull_meV_per_atom": 30, "magnetic_order": "none"}, "notes_on_the_results": {"notes": ["The remaining notes are on the crystal's structure and ground state.", "Another structure of this formula, one from Alexandria in space group P4/nmm, lies 9 meV per atom below the crystal."]}, "run_times": {"this_property": ["Our DFT code, r²SCAN single point with Bader charges (6 atoms, 576 k-points): 42 s on 4 vCPUs (Intel Xeon)."]}}